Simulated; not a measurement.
{"formula": "Ba3Lu4O9", "space_group": "R3", "property": "effective masses", "method": {"name": "r²SCAN without spin–orbit coupling or phonons, as the bare bands' conductivity masses, averaged over each edge's carriers at 300 K", "program": "The DFT code and BoltzTraP2 26.3.1"}, "notes": ["A carrier's mass is the harmonic mean over directions.", "The distance to the next band is the least at one k-point, among the states within 0.1 eV of the edge.", "r²SCAN puts lutetium's filled 4f level too high, so it may form the valence top here or mix into it, where a real crystal's doesn't.", "The remaining notes are on the crystal's structure and ground state.", "The gap in r²SCAN is typically 20 to 30% too narrow, by our tests."], "caution": "Some of these results are doubtful; see the notes after them.", "structure": {"cell": {"a": 5.999, "c": 24.866}, "sites": [["Ba", "3a", 0, 0, 0], ["Ba", "3a", 0, 0, 0.1617], ["Ba", "3a", 0, 0, 0.5829], ["Lu", "3a", 0, 0, 0.2987], ["Lu", "3a", 0, 0, 0.4234], ["Lu", "3a", 0, 0, 0.7373], ["Lu", "3a", 0, 0, 0.8623], ["O", "9b", 0.0009, 0.5413, 0.5808], ["O", "9b", 0.0137, 0.4429, 0.0247], ["O", "9b", 0.1133, 0.7645, 0.4684]], "relaxed_in": "r²SCAN", "starting_structure": "a calculated one from the Materials Project"}, "values": {"electron_mass_mₑ": 0.58, "electron_masses_by_direction_mₑ": {"in the ab plane": 0.75, "along c": 0.4}, "electron_density_of_states_mass_mₑ": 0.56, "effective_density_of_conduction_states_at_300_K_per_cm3": 1.1e+19, "conduction_bottom_at": "Γ", "distance_to_the_next_conduction_band_eV": 0.64, "hole_mass_mₑ": 3.0, "hole_masses_by_direction_mₑ": {"in the ab plane": 5.3, "along c": 1.6}, "hole_density_of_states_mass_mₑ": 3.9, "effective_density_of_valence_states_at_300_K_per_cm3": 1.9e+20, "valence_top_at": "Γ", "distance_to_the_next_valence_band_eV": 0.0}, "ground_state": {"method": "r²SCAN", "program": "dft", "energy_above_hull_meV_per_atom": 0, "magnetic_order": "none"}, "notes_on_the_results": {"on_the_method": {"known_error": "We have no test on bands as narrow as its holes', whose masses depend strongly on the functional, and whose real carriers often hop as small polarons, while in our tests the electrons' masses of 12 semiconductors were 8% off HSE06's."}}, "run_times": {"this_property": ["r²SCAN single point with band energies (16 atoms, 49 k-points, bands at 35 k-points): 20 s on 4 vCPUs (AMD EPYC).", "r²SCAN single point with band energies, 5 runs (16 atoms, 49 k-points): from 20 s (bands at 60 k-points) to 96 s (bands at 263 k-points) on 16 vCPUs, summing to 5.5 min.", "BoltzTraP2, band interpolation and Boltzmann transport (16 atoms, 7 bands, 589 irreducible k-points): 25 s on 4 vCPUs (AMD EPYC).", "Together these used 92 vCPU-minutes."]}}